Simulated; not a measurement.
{"formula": "CaIr2O6", "space_group": "Pnma", "property": "Bader charges", "method": {"name": "r²SCAN, with Bader's analysis of the density", "program": "our DFT code", "known_error": "In our tests on over 100 crystals, our DFT code's and VASP's mean charges of an element differed by 0.01 e in the median, and by about 0.3 e at most, in perchlorates, where our DFT code's match a calculation with all the electrons."}, "notes": ["Sites are numbered by element in the order of the structure's list, and are given only where an element's atoms differ by 0.05 e or more.", "A Bader charge is not an oxidation state: in a salt it's usually smaller, and in an alloy it also counts how the atoms share the space.", "Our own script averages the atoms' charges, and gives any maximum of the density on a bond between two like atoms of a non-metal or metalloid to those atoms.", "Electrons between the atoms, as in an electride, count as an atom's unless the density has a maximum there.", "The values leave out spin–orbit coupling.", "The remaining notes are on the crystal's structure and ground state.", "Without a U, r²SCAN can turn an insulating oxide or halide with moments into a metal.", "The magnetic orders were compared without spin–orbit coupling, which is strong on Ir, and can change which is lowest.", "r²SCAN can give a metal moments that are too large, or that the real one lacks, and can choose the wrong order."], "caution": "The crystal's structure or ground state is in some doubt; see the notes after the results.", "structure": {"cell": {"a": 10.926, "b": 7.276, "c": 5.285}, "sites": [["Ca", "4c", 0.0454, 0.25, 0.0398], ["Ir", "8d", 0.1386, 0.5013, 0.5593], ["O", "4c", 0.1461, 0.25, 0.4345], ["O", "4c", 0.3738, 0.25, 0.1861], ["O", "8d", 0.0237, 0.5428, 0.2731], ["O", "8d", 0.2143, 0.0653, 0.8777]], "relaxed_in": "r²SCAN", "starting_structure": "a guess, made by putting other elements into another crystal's structure, and relaxing or resizing it with learned potentials"}, "values": {"mean_charges_e": {"Ca": 1.63, "Ir": 2.06, "O": -0.96}, "charges_of_unlike_sites_e": {"O1": -0.95, "O2": -0.93, "O3": -1.03, "O4": -0.9}, "mean_basin_volumes_Å3": {"Ca": 11.1, "Ir": 11.5, "O": 11.8}}, "ground_state": {"method": "r²SCAN", "program": "our DFT code", "energy_above_hull_meV_per_atom": 4, "magnetic_order": "antiferromagnetic"}, "notes_on_the_results": {"notes": ["The remaining notes are on the crystal's structure and ground state.", "An estimate puts this formula's other structure higher. It rests on a stored DFT result in VASP's r²SCAN, shifted by a fit to the scale of our DFT code's r²SCAN. Only the shift depends on a structure that a learned potential relaxed.", "Spin–orbit coupling takes the ground state's density of states at the Fermi level from 0.28 to 0.50 per eV per atom.", "By the formula's charges, its Ir has four 5d electrons, and in an octahedron spin–orbit coupling usually leaves such an ion with no moment (J = 0). So the real crystal may well have no moments on Ir, and no order of them. In our tests K₂OsBr₆ and Ba₂YIrO₆ kept their moments even with the coupling, though both are really non-magnetic (Warzanowski et al., doi:10.1103/PhysRevB.108.125120, 2023; and Hammerath et al., arXiv:1707.06027, 2017).", "Spin–orbit coupling takes the ground state's largest spin moment from 0.58 to 0.34 μB."]}, "run_times": {"this_property": ["Our DFT code, r²SCAN single point with Bader charges (36 atoms, 240 k-points, spin-polarised): 3.3 min on 16 vCPUs (AMD EPYC)."]}}